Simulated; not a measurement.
{"step": "O2* → 2 O*", "face": "MnP-type RhSi(011)", "about": "Part of a network of reactions for the thermal atomic layer deposition of RhSi on itself. The slab was cut from the crystal at rev-vdW-DF2's lattice (a = 5.570, b = 3.107, c = 6.393 Å), and is 7.0 Å thick, with its lowest 50% of atoms held and Si outermost. In rev-vdW-DF2 it had the lowest surface energy of 38 endings of 9 low-index faces that aren't polar, each in its smallest cell, at chemical potentials midway between those of the film's equilibria with its two neighbouring solids. In rev-vdW-DF2's tests of this slab with Cl, CO and an adatom, a finer k-mesh than the energies' moved an energy of adsorption by up to 0.02 eV (1.2%), and more held layers by 0.05 eV (3.8%), where the percentages are of those energies' mean size. The film is taken to be this form of the crystal, though it may grow in another, or be amorphous.", "method": "Plane-wave PAW DFT in our DFT code. rev-vdW-DF2 made the structures and vibrations, from starts that learned potentials proposed, and r²SCAN+rVV10, optB88-vdW and RPBE are single points on those structures. optB88-vdW is close kin to rev-vdW-DF2, so their agreement shows little, and RPBE has no dispersion, so it binds large fragments too weakly. A star marks what is adsorbed. Each fragment is alone in its cell on a clean face, where a film that grows is crowded and rough. Energies are electronic, with no zero-point energy unless they say so. The slab is Rh48Si48, with its lowest 48 atoms held, in a cell of 1.58 nm² by 22.5 Å, with a dipole correction. Its k-mesh is 2×2 shifted for structures and 2×2 shifted for energies, which are extrapolated from a Gaussian smearing of 0.2 eV. Each energy had a search for lower electronic states. rev-vdW-DF2's also tested for a magnet, and the other methods have spin only where it found one. Wavenumbers are with the slab held still, so by the reduced mass the stretch of a bond to one of its atoms is too low, by up to about half where that atom is much the lighter. Reactants and products are each at their lowest found, and apart, from runs that aren't among those timed here. For a metal complex that any cycle doses, a whole silane, H2, O2, O3 and N2O, that is only among the forms in which it lands from the gas. Free molecules and solids were relaxed in rev-vdW-DF2 too, in cells and meshes of their own, and each method has one cutoff for them and the slab. Atoms count as bonded within 1.22 times the sum of their covalent radii plus 0.1 Å, and hollows of different stacking aren't told apart.", "search": "The learned potential PET-MAD began 18 scans and 40 guesses with the bonds half made, and refined the lowest, which it also tried at 24 other places. Another learned potential climbed from 32 copies of the lowest tops. DFT tried 1 of the lowest paths, and a lower one may exist. Moves between sites and conformers are taken to be faster than the step. One calculator jumped between all these structures, which is the likely cause of any warning on its trajectory's energy.", "known_errors": ["Against 15 barriers of small molecules on Ru, Rh, Ir and NiAl, derived from measurements (three are those of functionals that match molecular beams, one of them RPBE), the mean absolute error was 0.41 eV (46% of the mean size) in rev-vdW-DF2, 0.50 (55%) in r²SCAN+rVV10, 0.35 (39%) in optB88-vdW and 0.16 (18%) in RPBE. On average rev-vdW-DF2 put the 7 from the gas 0.56 eV (77%) too low, the 5 splittings on the surface 0.29 eV (31%) too low and the 3 recombinations 0.28 eV (22%) too high. In rev-vdW-DF2, 29 differences between them of over 0.2 eV (0.87 on average) were 58% off, and 86% had the right sign. So rev-vdW-DF2 missed our pass mark (0.2 eV and 25%, with differences under 50% off and 85% right in sign). RPBE met it. Trends between faces are barely tested. No measured case had a halogen, a precursor or a large ligand, or was on Mo or a silicide.", "A random 162 steps were searched again on PET-MAD alone, about three times as hard and from another seed. In rev-vdW-DF2 its top was over 0.1 eV lower (about 14% of a typical barrier) in 24, and that much higher in 11. Only 10 of the lower ones were converged saddles that lead to the products, and those were at most 0.5 eV lower.", "As a test of the program alone, VASP made r²SCAN+rVV10 single points on the same structures for 1099 steps of smaller fragments without spin. Its barriers differed from our DFT code's by a mean 0.004 eV (0.6% of their mean size), and by at most 0.03."], "outcome": "The top is a saddle that was converged on DFT's forces, with a negative curvature along its mode. DFT relaxations from its two sides gave the structures before and after it. Those could stop at 0.05 eV/Å, so either may be a shelf and no true minimum.", "top_above_the_reactants_eV": {"rev-vdW-DF2": 0.0, "r²SCAN+rVV10": 0.03, "optB88-vdW": -0.01, "RPBE": 0.0, "range": "0.04 eV, of values near zero (0.04 eV without RPBE)"}, "top_above_the_free_molecule_eV": {"rev-vdW-DF2": -2.2, "r²SCAN+rVV10": -2.03, "optB88-vdW": -2.4, "RPBE": -1.65, "range": "0.75 eV, 36% of their mean size (0.37 eV without RPBE)", "signs": "agree"}, "reaction_energy_eV": {"rev-vdW-DF2": -2.35, "r²SCAN+rVV10": -2.54, "optB88-vdW": -2.36, "RPBE": -2.2, "range": "0.34 eV, 14% of their mean size (0.19 eV without RPBE)", "signs": "agree"}, "rates": {"about": "By transition-state theory, at kT/h over the highest in free energy of the top and the two sides, with no tunnelling, diffusion or count of equivalent paths. Where two fragments meet, a constant is per site, and is to be multiplied by both coverages. The adsorbate's atoms vibrate harmonically on a rigid slab, with imaginary modes and those under 50 cm⁻¹ raised to that, which understates the entropy of what is loosely bound.", "°C": [200, 300, 400], "forward": {"rev-vdW-DF2_zero_point_change_to_the_top_eV": -0.02, "rev-vdW-DF2_prefactor_over_the_top_at_300_°C_per_s": "7.3e+12", "log10_rate_constant_per_s": {"rev-vdW-DF2": [13.0, 13.0, 13.0], "r²SCAN+rVV10": [12.8, 12.8, 12.8], "optB88-vdW": [13.0, 13.1, 13.1], "RPBE": [13.0, 13.1, 13.1], "range": [0.2, 0.3, 0.3], "range_without_RPBE": [0.2, 0.3, 0.3]}}, "backward": {"rev-vdW-DF2_zero_point_change_to_the_top_eV": -0.04, "rev-vdW-DF2_prefactor_over_the_top_at_300_°C_per_s": "7.6e+12", "log10_rate_constant_per_s": {"rev-vdW-DF2": [-11.9, -7.5, -4.5], "r²SCAN+rVV10": [-14.2, -9.4, -6.1], "optB88-vdW": [-12.0, -7.6, -4.4], "RPBE": [-10.3, -6.2, -3.3], "range": [3.9, 3.2, 2.8], "range_without_RPBE": [2.3, 1.9, 1.7]}}, "from_the_gas": {"about": "Of an ideal gas that is trapped at every collision, and then either leaves or takes this step, on 15 sites a nm².", "collisions_per_site_and_s_at_10_Pa": [14000.0, 13000.0, 12000.0], "log10_chance_per_collision": {"rev-vdW-DF2": [0.0, 0.0, 0.0], "r²SCAN+rVV10": [0.0, 0.0, 0.0], "optB88-vdW": [0.0, 0.0, 0.0], "RPBE": [0.0, 0.0, 0.0], "range": [0.0, 0.0, 0.0], "range_without_RPBE": [0.0, 0.0, 0.0]}}}, "in_rev-vdW-DF2": {"apart": {"O2*": "O to 1 Si (×2)", "O*": "O to 1 Rh and 1 Si"}, "along_the_path": {"before": {"eV_against_the_top_on_the_structures_mesh": 0.0, "parting_O1–O2_Å": 1.56, "bonded": "O to 1 Si (×2)"}, "top": {"eV_against_the_top_on_the_structures_mesh": 0.0, "parting_O1–O2_Å": 1.63, "bonded": "O to 1 Si (×2)"}, "after": {"eV_against_the_top_on_the_structures_mesh": -2.22, "parting_O1–O2_Å": 4.75, "bonded": "O to 1 Si; O to 1 Rh and 1 Si"}}, "at_the_top": {"bonds_to_the_slab_Å": {"O1–Si(s)": [1.7], "O2–Si(s)": [1.7]}, "own_bonds_Å": {"O1–O2": 1.63}, "bader_charge_e": -1.69, "bader_charges_e": {"O1": -0.85, "O2": -0.85}, "work_function_eV": {"clean": 4.84, "with_it": 5.35}, "largest_move_of_a_slab_atom_Å": 0.45, "wavenumbers_cm-1": "332i 112 137 275 524 596", "structure_Å": "O1 0.00 0.00 1.83; O2 1.15 1.15 1.84; Si(s) -0.47 -0.54 0.29; Si(s) 1.59 1.73 0.30"}}, "doubts": ["Some of these results are doubtful; see the notes after them."], "notes_on_the_results": {"doubts": ["On PET-MAD the molecule broke as it landed in 19 of 40 tries, so it probably also has a faster way to split than this one."]}, "run_times": ["a search for a fragment's poses with the learned potential PET-MAD (98 atoms): 685 s on 16 vCPUs (AMD EPYC).", "a search for a step's saddles with the learned potential PET-MAD (98 atoms): 949 s on 16 vCPUs (AMD EPYC).", "rev-vdW-DF2 search for a saddle and its ends in our DFT code, with the learned potential PET-MAD choosing the steps (98 atoms): 1,049 s on 16 vCPUs (Intel Xeon).", "rev-vdW-DF2 relaxation of a slab in our DFT code (96 atoms): 34 s on 16 vCPUs (AMD EPYC).", "rev-vdW-DF2 single point on a slab in our DFT code, with a search for lower electronic states, 3 runs (96 to 98 atoms): 20 to 712 s each on 16 vCPUs (AMD EPYC, Intel Xeon).", "r²SCAN+rVV10 single point on a slab in our DFT code, with a search for lower electronic states, 2 runs (96 to 98 atoms): 98 to 179 s each on 16 vCPUs (AMD EPYC, Intel Xeon).", "optB88-vdW single point on a slab in our DFT code, with a search for lower electronic states, 2 runs (96 to 98 atoms): 33 to 34 s each on 16 vCPUs (AMD EPYC).", "RPBE single point on a slab in our DFT code, with a search for lower electronic states, 2 runs (96 to 98 atoms): 19 to 64 s each on 16 vCPUs (AMD EPYC, Intel Xeon).", "searches for saddles and their ends with a learned potential, and not DFT (98 atoms): 12 s on one shared H100.", "rev-vdW-DF2 force constants of an adsorbate by finite differences in our DFT code (98 atoms): 204 s on 16 vCPUs (AMD EPYC)."]}